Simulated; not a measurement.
{"material": "amorphous Ti₀.₈La₀.₂O₁.₃₈N₀.₃₅ on 4H-SiC", "family": "amorphous insulators on GaN and silicon carbide", "design": {"channel": "4H-SiC", "host": "Ti", "guest": "La", "share": 0.2, "nitrogen": 0.2}, "what": "one cell of amorphous Ti₀.₈La₀.₂O₁.₃₈N₀.₃₅", "formula": "La8Ti32N14O55", "method": "Quenched from the melt with the learned potential PET-MAD, which also gave the vibrations, and relaxed with its cell in r²SCAN (our DFT code). The gap with vibrations is from one snapshot, so its difference from the gap at rest is noisy. A gap is at Γ. It passes over one filled level for every 20 anions, and up to as many empty ones that are spread over fewer than ten atoms. The optical permittivity is from r²SCAN in VASP.", "check_against_measurements": {"summary": "Barriers for holes were compared with 18 photoemission values from three groups, mostly of simple oxides on GaN. A change of insulator within one group's values was 0.63 eV off, against 1.03 eV for predicting no change, but among the metal oxides alone it was hardly better than predicting no change. Barriers for electrons failed the same check (1.6 eV off, no better than no change), and oxynitrides, the interface's own dipole and the other properties are unchecked.", "properties": {"barrier for holes": {"bar": "missed, with an error in a change of 0.63 eV, where 0.5 was allowed and predicting no change gives 1.03", "least_change_taken_as_resolved": "0.65 eV"}}, "failed": {"barrier for electrons": "an error in a change of 1.63 eV, against a bar of 0.50 and 1.60 for predicting no change"}}, "known_limit": "Against 12 measured cases on GaN and SiC, ten of this method's conduction edges were within about 0.8 eV, as often high as low. MgO's was about 3 eV too low, and that of an oxide of Al and Ti 1.5 eV too high. So a change in the barrier for electrons between insulators was no better than predicting none.", "caveats": ["By our own rule, a cell is partly crystallised if its cations' strongest Bragg peak is over half a perfect crystal's. Glassy ones have 0.15 to 0.4 of it, and some lie between.", "The hybrid's gaps of these glasses can miss those of real films by about 2 eV either way. Silica's is 9.9 eV against a measured 8.9 (Afanas'ev and Stesmans, 2000), and MgO's barriers on GaN are 2.3 eV for holes and 0.1 for electrons, against a measured 1.2 and 2.8 (Supardan and colleagues, 2019)."], "quench_ps": 15.0, "partly_crystallised": false, "gap_ev": {"r2scan": 2.446, "hse06": 3.382, "dielectric_dependent_pbe0": 3.538, "dielectric_dependent_pbe0_with_vibrations": 3.399}, "cations": {"La": {"anions_around": 7.75, "median_bond_angstrom": 2.517}, "Ti": {"anions_around": 5.375, "median_bond_angstrom": 1.958}}, "largest_force_left_ev_angstrom": 0.025, "structure_from_learned_potential": {"lattice_angstrom": [[11.269, 0.0, 0.0], [0.0, 11.269, 0.0], [0.0, 0.0, 11.269]], "sites_fractional": [["Ti", 0.9606, 0.6281, 0.7412], ["La", 0.9537, 0.0034, 0.7061], ["Ti", 0.718, 0.0464, 0.9159], ["O", 0.3863, 0.5469, 0.8355], ["Ti", 0.7931, 0.9998, 0.4387], ["O", 0.9614, 0.2514, 0.2216], ["Ti", 0.7467, 0.441, 0.7579], ["O", 0.1045, 0.1631, 0.4512], ["O", 0.5981, 0.5464, 0.1409], ["N", 0.8268, 0.5626, 0.2312], ["O", 0.1472, 0.9954, 0.6185], ["Ti", 0.7361, 0.2031, 0.6625], ["O", 0.4216, 0.4552, 0.612], ["N", 0.4228, 0.2925, 0.1167], ["O", 0.6196, 0.5721, 0.4054], ["O", 0.9921, 0.4281, 0.0339], ["Ti", 0.9153, 0.4109, 0.2582], ["O", 0.7658, 0.3647, 0.1628], ["La", 0.2329, 0.5603, 0.6481], ["Ti", 0.2062, 0.4639, 0.3606], ["La", 0.587, 0.7862, 0.4588], ["Ti", 0.4568, 0.8956, 0.1547], ["N", 0.204, 0.9934, 0.9373], ["O", 0.0682, 0.1517, 0.8207], ["O", 0.1355, 0.1715, 0.1003], ["N", 0.7935, 0.8258, 0.3466], ["O", 0.2288, 0.8499, 0.4489], ["Ti", 0.2505, 0.2221, 0.5241], ["Ti", 0.2243, 0.8399, 0.861], ["O", 0.6191, 0.9989, 0.4342], ["N", 0.2422, 0.286, 0.2732], ["Ti", 0.671, 0.4861, 0.2668], ["N", 0.5976, 0.3659, 0.7193], ["O", 0.9045, 0.6352, 0.4421], ["Ti", 0.4816, 0.0865, 0.466], ["O", 0.6148, 0.1619, 0.0012], ["Ti", 0.8861, 0.4903, 0.5429], ["O", 0.8121, 0.0519, 0.059], ["Ti", 0.8904, 0.7086, 0.2731], ["O", 0.4653, 0.928, 0.5884], ["Ti", 0.4751, 0.5068, 0.4531], ["Ti", 0.3004, 0.7272, 0.369], ["O", 0.842, 0.7873, 0.1122], ["O", 0.2542, 0.7708, 0.7003], ["O", 0.2651, 0.6582, 0.2169], ["N", 0.33, 0.9789, 0.7662], ["Ti", 0.294, 0.9105, 0.618], ["Ti", 0.1486, 0.7559, 0.1464], ["O", 0.838, 0.9075, 0.879], ["O", 0.1984, 0.6069, 0.4409], ["O", 0.4176, 0.2595, 0.4932], ["O", 0.4824, 0.7852, 0.0518], ["Ti", 0.0984, 0.1889, 0.2796], ["O", 0.8754, 0.6796, 0.8812], ["O", 0.0335, 0.665, 0.0545], ["O", 0.5493, 0.668, 0.6664], ["O", 0.2673, 0.8814, 0.1629], ["O", 0.478, 0.1394, 0.3109], ["O", 0.7583, 0.8383, 0.5906], ["N", 0.7952, 0.1434, 0.8104], ["O", 0.2447, 0.7251, 0.9747], ["O", 0.8206, 0.352, 0.6347], ["Ti", 0.5141, 0.5335, 0.7458], ["O", 0.0666, 0.467, 0.2777], ["O", 0.4387, 0.8144, 0.3051], ["Ti", 0.4532, 0.172, 0.9917], ["Ti", 0.4169, 0.2993, 0.2891], ["Ti", 0.1763, 0.002, 0.0963], ["N", 0.9655, 0.9309, 0.4801], ["O", 0.5822, 0.3532, 0.3246], ["O", 0.563, 0.1453, 0.6167], ["O", 0.6433, 0.5599, 0.8565], ["O", 0.2343, 0.4581, 0.0479], ["O", 0.8511, 0.4, 0.403], ["La", 0.937, 0.2289, 0.9787], ["Ti", 0.8924, 0.7834, 0.5152], ["Ti", 0.9422, 0.8174, 0.9689], ["Ti", 0.0994, 0.5334, 0.9867], ["O", 0.2016, 0.3816, 0.5014], ["N", 0.8167, 0.1087, 0.5675], ["O", 0.0521, 0.7537, 0.2732], ["O", 0.12, 0.0265, 0.2776], ["N", 0.3789, 0.4686, 0.3307], ["N", 0.8127, 0.5781, 0.6726], ["O", 0.9839, 0.7587, 0.6539], ["O", 0.0933, 0.5552, 0.8268], ["O", 0.2809, 0.2311, 0.6805], ["Ti", 0.4927, 0.0205, 0.7374], ["La", 0.4077, 0.5938, 0.0525], ["La", 0.6921, 0.7648, 0.7816], ["Ti", 0.2562, 0.3004, 0.0931], ["N", 0.8152, 0.0584, 0.2926], ["O", 0.0505, 0.8962, 0.0798], ["O", 0.0615, 0.8319, 0.8533], ["O", 0.8228, 0.3908, 0.8859], ["N", 0.5986, 0.952, 0.8347], ["O", 0.41, 0.6597, 0.4767], ["Ti", 0.4668, 0.2798, 0.6712], ["La", 0.788, 0.5454, 0.0253], ["O", 0.4629, 0.1759, 0.8123], ["O", 0.6178, 0.9479, 0.1772], ["La", 0.672, 0.1846, 0.2093], ["Ti", 0.1157, 0.9844, 0.4453], ["Ti", 0.7778, 0.9306, 0.1926], ["Ti", 0.2273, 0.1198, 0.8271], ["O", 0.2872, 0.2269, 0.9415], ["O", 0.0242, 0.515, 0.6178], ["O", 0.4081, 0.0432, 0.0733], ["O", 0.3167, 0.062, 0.4849]]}, "structure_after_r2scan": {"lattice_angstrom": [[11.468, -0.03, 0.09], [-0.03, 11.118, 0.313], [0.09, 0.313, 11.249]], "sites_fractional": [["Ti", 0.9592, 0.6206, 0.741], ["La", 0.9568, 0.0063, 0.7069], ["Ti", 0.7187, 0.0446, 0.9138], ["O", 0.3959, 0.5522, 0.8487], ["Ti", 0.7906, 0.0012, 0.4398], ["O", 0.9681, 0.2507, 0.2201], ["Ti", 0.7406, 0.436, 0.763], ["O", 0.1106, 0.1651, 0.4485], ["O", 0.6038, 0.5475, 0.1382], ["N", 0.8251, 0.5589, 0.2357], ["O", 0.1449, 0.9904, 0.6149], ["Ti", 0.7331, 0.1967, 0.6573], ["O", 0.4137, 0.4579, 0.6224], ["N", 0.4272, 0.3011, 0.1077], ["O", 0.6099, 0.5647, 0.4072], ["O", 0.9947, 0.4286, 0.0239], ["Ti", 0.9149, 0.4049, 0.2664], ["O", 0.7725, 0.3618, 0.1692], ["La", 0.2287, 0.5627, 0.6415], ["Ti", 0.2086, 0.4795, 0.3457], ["La", 0.5835, 0.7843, 0.464], ["Ti", 0.46, 0.8976, 0.156], ["N", 0.2232, 0.9901, 0.9469], ["O", 0.073, 0.1451, 0.8271], ["O", 0.1412, 0.173, 0.0989], ["N", 0.7918, 0.8235, 0.3482], ["O", 0.2273, 0.8538, 0.4483], ["Ti", 0.2525, 0.2274, 0.52], ["Ti", 0.2242, 0.8407, 0.8624], ["O", 0.6199, 0.0037, 0.4353], ["N", 0.2475, 0.2897, 0.2657], ["Ti", 0.668, 0.4844, 0.2695], ["N", 0.5901, 0.3674, 0.7214], ["O", 0.9044, 0.6328, 0.4449], ["Ti", 0.4829, 0.0909, 0.4674], ["O", 0.6116, 0.1617, 0.99], ["Ti", 0.8884, 0.4844, 0.5478], ["O", 0.8107, 0.0579, 0.0546], ["Ti", 0.8882, 0.7059, 0.2744], ["O", 0.4648, 0.9292, 0.5896], ["Ti", 0.4637, 0.507, 0.4539], ["Ti", 0.2959, 0.7383, 0.362], ["O", 0.8468, 0.7928, 0.116], ["O", 0.255, 0.7685, 0.7047], ["O", 0.2557, 0.6455, 0.2229], ["N", 0.3249, 0.9801, 0.762], ["Ti", 0.2942, 0.9127, 0.618], ["Ti", 0.1446, 0.7495, 0.1464], ["O", 0.8375, 0.9065, 0.8813], ["O", 0.1945, 0.6131, 0.4375], ["O", 0.4212, 0.2692, 0.4903], ["O", 0.4743, 0.7868, 0.0563], ["Ti", 0.1044, 0.1928, 0.2765], ["O", 0.8807, 0.679, 0.8805], ["O", 0.0291, 0.6654, 0.055], ["O", 0.5532, 0.6732, 0.6641], ["O", 0.2618, 0.8713, 0.1791], ["O", 0.4711, 0.1397, 0.31], ["O", 0.757, 0.839, 0.588], ["N", 0.797, 0.1424, 0.8057], ["O", 0.2377, 0.7208, 0.9816], ["O", 0.8122, 0.3489, 0.6391], ["Ti", 0.5124, 0.5352, 0.7486], ["O", 0.0652, 0.4645, 0.2785], ["O", 0.4405, 0.8165, 0.3085], ["Ti", 0.4533, 0.1778, 0.988], ["Ti", 0.4178, 0.3039, 0.2814], ["Ti", 0.1787, 0.999, 0.1043], ["N", 0.9608, 0.9317, 0.479], ["O", 0.5853, 0.3434, 0.3133], ["O", 0.5628, 0.1479, 0.6166], ["O", 0.6456, 0.5544, 0.8545], ["O", 0.2331, 0.4619, 0.047], ["O", 0.861, 0.3892, 0.4145], ["La", 0.9424, 0.224, 0.9824], ["Ti", 0.8889, 0.7804, 0.5162], ["Ti", 0.9448, 0.8155, 0.969], ["Ti", 0.1017, 0.5389, 0.9838], ["O", 0.2098, 0.3881, 0.4906], ["N", 0.8168, 0.1092, 0.5634], ["O", 0.0468, 0.7472, 0.2724], ["O", 0.1218, 0.0274, 0.2799], ["N", 0.3845, 0.4732, 0.3214], ["N", 0.814, 0.5752, 0.6739], ["O", 0.9845, 0.7564, 0.6533], ["O", 0.099, 0.5619, 0.8231], ["O", 0.2782, 0.2322, 0.6771], ["Ti", 0.4912, 0.0181, 0.7366], ["La", 0.4091, 0.5888, 0.0597], ["La", 0.6973, 0.7627, 0.7803], ["Ti", 0.2605, 0.3019, 0.0877], ["N", 0.8108, 0.0597, 0.2882], ["O", 0.0543, 0.899, 0.0786], ["O", 0.0635, 0.8479, 0.854], ["O", 0.8187, 0.3835, 0.8903], ["N", 0.6011, 0.9516, 0.8303], ["O", 0.4012, 0.6589, 0.4765], ["Ti", 0.4642, 0.2828, 0.6698], ["La", 0.7904, 0.5374, 0.0264], ["O", 0.4561, 0.1706, 0.8093], ["O", 0.6185, 0.9453, 0.1746], ["La", 0.662, 0.1818, 0.199], ["Ti", 0.111, 0.983, 0.4478], ["Ti", 0.777, 0.9302, 0.1958], ["Ti", 0.2315, 0.1214, 0.8312], ["O", 0.2916, 0.2335, 0.9371], ["O", 0.0229, 0.5055, 0.6228], ["O", 0.4096, 0.0479, 0.081], ["O", 0.3215, 0.0676, 0.4909]]}, "run_times": ["r²SCAN and HSE06 on the channel's crystal in our DFT code (8 atoms): 8 s on 16 vCPUs (Intel Xeon).", "melt, quench and vibrations of the glass with PET-MAD, 6 runs (109 atoms): 1,960 to 2,066 s each on 4 vCPUs (AMD EPYC).", "r²SCAN relaxation of the glass in our DFT code, 6 runs (109 atoms): 260 to 819 s each on 16 vCPUs (AMD EPYC, Intel Xeon).", "levels of the glass in our DFT code, once with HSE06 and twice with dielectric-dependent PBE0, 6 runs (109 atoms): 395 to 1,138 s each on 16 vCPUs (AMD EPYC, Intel Xeon).", "melt and quench of the insulator on the channel with PET-MAD, 10 runs (277 atoms): 1,145 to 2,406 s each on 16 vCPUs (AMD EPYC).", "r²SCAN relaxation of the stack in our DFT code, 10 runs (373 atoms): 278 to 535 s each on 16 vCPUs (AMD EPYC, Intel Xeon)."]}